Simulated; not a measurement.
{"formula": "YNi3ZnB", "space_group": "P6/mmm", "property": "orbital make-up of the electronic states", "method": {"name": "r²SCAN, with Löwdin's projections of the states", "program": "our DFT code", "known_error": "In our tests on 61 crystals, our DFT code and VASP agreed within 0.05 eV on a centre and 1 point on a share nine times in ten, but another choice of orbitals often changes a share by 10 to 60% of itself, and typically moves a centre by 0.1 eV, or by 0.3 for an early metal's d and 0.7 for a metal's p."}, "notes": ["Our DFT code projects the states on free atoms' orbitals, made orthogonal by Löwdin's method, and our own script averages over energy, so counts and shares are approximate.", "A shell's centre is the mean energy of the middle 80% of its filled states, over all its element's atoms, and its marks are the means around their 10% and 90% points. Its count includes its share of the bonds, so a formally empty shell has one too.", "In our tests against measurement (in arXiv:1505.05245 and arXiv:2007.11150), r²SCAN put the d states of Zn and Cd 1.6 to 3.2 eV too high.", "Energies are from the Fermi level, and states are counted down to −12 eV, or −17 for Y 4d, Zn 3d and B 2p. A shell may have gaps between its marks, so its centre is a mean and needn't be a level. Weight in a distant band can pull a mark far out, and the centre too.", "Densities of states are of both spins, and are converged to about 5%, except beside narrow peaks and in dips. Those at the Fermi level are averaged over about 0.1 eV, so beside a steep edge they take in its tail.", "The rest of the states lies in shells that aren't named, such as most elements' outer s, or in no orbital, as between the atoms. Most metals' empty p shells aren't projected on, so their neighbours' counts and shares take in part of that weight.", "The d shell of Y is wide enough to take in part of the neighbours' states, so its weight in the filled states and at the Fermi level can be too high."], "structure": {"cell": {"a": 5.1, "c": 6.774}, "sites": [["Y", "1a", 0, 0, 0], ["Y", "1b", 0, 0, 0.5], ["Ni", "6i", 0.5, 0, 0.2979], ["Zn", "2c", "1/3", "2/3", 0], ["B", "2d", "1/3", "2/3", 0.5]], "relaxed_in": "r²SCAN", "starting_structure": "a calculated one, made by putting other elements into a structure from the Materials Project or the Crystallography Open Database and relaxing it with the learned potential PET-OMat"}, "values": {"filled_shells": {"Y 4d": {"electrons_per_atom": 2.3, "centre_eV": -2.94, "lower_mark_eV": -6.9, "upper_mark_eV": -0.5}, "Ni 3d": {"electrons_per_atom": 8.8, "centre_eV": -2.46, "lower_mark_eV": -4.3, "upper_mark_eV": -1.3}, "Zn 3d": {"electrons_per_atom": 9.9, "centre_eV": -7.54, "lower_mark_eV": -7.7, "upper_mark_eV": -7.1}, "B 2p": {"electrons_per_atom": 2.8, "centre_eV": -4.46, "lower_mark_eV": -6.7, "upper_mark_eV": -1.3}}, "states_at_the_fermi_level_per_eV_per_atom": 0.37, "mean_states_per_eV_per_atom_in_ranges_from_the_fermi_level": {"−1.5 to 0 eV": 0.53, "−0.3 to 0 eV": 0.33, "0 to 0.3 eV": 0.51, "0 to 1.5 eV": 0.56}, "shares_at_the_fermi_level_percent": {"Ni 3d": 46, "Y 4d": 23, "B 2p": 12, "the rest": 19}, "states_at_the_fermi_level_per_eV_per_atom_of_its_element": {"Y 4d": 0.52, "Ni 3d": 0.34, "Zn 3d": 0.01, "B 2p": 0.26}}, "ground_state": {"method": "r²SCAN", "program": "our DFT code", "energy_above_hull_meV_per_atom": 0, "magnetic_order": "none"}, "notes_on_the_results": {"notes": ["Within 1.5 eV of the Fermi level the density of states, per eV and atom and averaged over about 0.1 eV, is highest (1.88) at the lower end of that range. Within 1.5 eV of the Fermi level it is lowest (0.33) at −0.25 eV."]}, "run_times": {"this_property": ["Our DFT code, r²SCAN single point with density of states (12 atoms, 384 k-points, 2,250-point k-mesh for the density of states): 14 s on 16 vCPUs (Intel Xeon)."]}}